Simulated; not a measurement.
{"material": "GaN with B on 16.7% of the cation sites, as a (0001) film at +3% biaxial strain", "series": ["GaN with 8 X on cation sites, in a cell of 48 formula units, as a film at +3% strain: the element X changes", "Wurtzites with 8 B on cation sites, in a cell of 48 formula units, as a film at +3% strain: the host changes", "GaN with n B on cation sites, in a cell of 48 formula units, as a film at +3% strain: the number n changes", "GaN with 8 B on cation sites, in a cell of 48 formula units, as a film: the strain changes"], "method": "Plane-wave PAW DFT in our DFT code, with static nuclei, in a neutral periodic cell of 48 formula units, Ga40B8N48. Structures were searched with the learned potential PET-MAD, which also proposed the steps, and relaxed on r²SCAN+rVV10's forces at the k-point (¼, ¼, ¼). Values in r²SCAN, PBEsol and LDA are each relaxed again in that functional, on its own lattice, and HSE06's are single points on the r²SCAN+rVV10 structures. Energies, gaps and charges are taken on four k-points that include Γ, after a search for lower electronic states, which also tries spin in the main method, and in the others if the gap is narrow. A gap is between the last filled and the first empty level there, a defect's included. The smooth cutoff is centred at 570 eV, or 510 eV in HSE06. The film is a bulk cell with no surfaces, whose plane is held at this strain from the same composition's stress-free wurtzite phase (positive is tensile). Its height is free. The cations are in one fixed quasi-random arrangement. Coordinations are Hoppe's effective ones, with their weighted bond lengths. The dopants' and vacancies' sites aren't searched again in the reversed state, so it can differ in energy. Uniform reversal is a climbing elastic band on which the columns of atoms along c are held in step. The atoms are otherwise free. A barrier is its top over the starting state. That top wasn't tested for a second unstable direction, so a lower way may lie beside it. The polarisation is half the charge that a reversal moves along c, by Berry phases. Those phases, and the images' and the reversed state's energies, are at (¼, ¼, ¼). The steepest slope is the field along c at which the band's own path would run downhill throughout. Nothing is relaxed in a field, so it only estimates the intrinsic coercive field. Real films switch by nuclei and moving walls, at lower fields. The free path holds no atoms, and its barrier depends on the cell's size. It was searched with PET-MAD, on which its way between the saddles rests. The other methods have only the saddle that is highest in the main one.", "known_errors": ["The checks against measurements give mean differences, for r²SCAN+rVV10 unless another method is named. Our marks were set beforehand. A value's is in brackets, and changes between compositions or stresses have to be within 50% of their size, with 80% going the right way.", "The polarisation, against the remanent one of AlScN, AlBN, AlYN, AlGdN, GaScN and ZnMgO films: 7% off on 15 values (mark 10%); the changes are 37% off; 6 of 6 go the right way. This met our marks.", "The steepest slope of a uniform reversal's energy against its polarisation, in stress-free cells, against alloy films' coercive fields: 4.0 times as large on 9 values (mark 50%). This missed our marks. In clamped AlScN it's 6 times. Films switch by nuclei and moving walls.", "That slope's relative changes, against those of coercive fields: the changes are 39% off; 12 of 14 go the right way. This met our marks.", "Barriers have no measured values. Other dopants weren't checked, nor the effects of vacancies.", "VASP's r²SCAN+rVV10 differs by 1% on 6 barriers (of 228 meV per formula unit on average).", "In undoped crystals, on 24 barriers (of 409 meV per formula unit on average), the differences from the RPA are 3% for r²SCAN+rVV10, 4% for r²SCAN, 8% for PBEsol, 4% for LDA and 2% for HSE06.", "The free path is searched twice, the second time harder, and the lower sound one is kept. ", "Our DFT code warns that the Berry phases' mesh is coarse, but 2×2×4 k-points changed 7 polarisations by 0.2% at most.", "Another quasi-random arrangement of the dopants changed 12 uniform barriers by 4% on average, and 19 meV per formula unit at most."], "starting_state": {"r²SCAN+rVV10": {"a_A": 3.162, "c_A": 4.949, "c_over_a": 1.565, "mean_u": 0.3799, "least_and_most_buckling_of_a_column_A": [0.49, 0.81], "volume_per_cation_site_A3": 21.43, "by_element": {"Ga": {"coordination": 4.0, "bond_A": 1.958, "bader_charge_e": 1.65}, "B": {"coordination": 3.7, "bond_A": 1.619, "bader_charge_e": 2.21}, "N": {"coordination": 3.2, "bond_A": 1.831, "bader_charge_e": -1.75}}, "mean_stress_in_the_plane_GPa": 10.5}, "gap_eV": {"r²SCAN+rVV10": 2.06, "HSE06": 2.95}}, "uniform_reversal": {"by the layered hexagonal structure": {"motion": "Each buckled layer flattens, and buckles the other way.", "barrier_meV_per_formula_unit": {"r²SCAN+rVV10": 364.8, "r²SCAN": 357.0, "PBEsol": 360.6, "LDA": 380.0, "HSE06": 362.0}, "polarisation_uC_per_cm2": {"r²SCAN+rVV10": 134.6, "r²SCAN": 134.3, "PBEsol": 134.2, "LDA": 136.4}, "steepest_slope_as_a_field_there_and_back_MV_per_cm": {"r²SCAN+rVV10": [35.3, 35.5], "r²SCAN": [34.8, 34.4], "PBEsol": [35.0, 35.2], "LDA": [37.4, 37.5]}, "reversed_state's_energy_meV_per_formula_unit": {"r²SCAN+rVV10": 6.8, "r²SCAN": 7.9, "PBEsol": 5.0, "LDA": 4.2}, "r²SCAN+rVV10": {"anions'_mean_travel_against_the_cations_A": 1.18, "effective_charge_of_an_anion_over_that_travel_e": -3.05, "images": {"charge_switched_uC_per_cm2": [0.0, 2.5, 13.4, 33.9, 58.9, 85.8, 112.4, 139.0, 183.7, 221.7, 248.5, 264.1, 269.2], "energy_meV_per_formula_unit": [0.0, 7.2, 44.3, 141.3, 245.8, 320.6, 356.5, 365.7, 323.1, 205.0, 83.4, 18.5, 6.8], "largest_force_left_eV_per_A": 0.03}}, "top": {"r²SCAN+rVV10": {"a_A": 3.162, "c_A": 5.031, "c_over_a": 1.591, "mean_u": 0.5036, "least_and_most_buckling_of_a_column_A": [-0.05, 0.02], "volume_per_cation_site_A3": 21.78, "by_element": {"Ga": {"coordination": 3.4, "bond_A": 1.92, "bader_charge_e": 1.68}, "B": {"coordination": 2.8, "bond_A": 1.488, "bader_charge_e": 2.25}, "N": {"coordination": 2.6, "bond_A": 1.745, "bader_charge_e": -1.78}}, "mean_stress_in_the_plane_GPa": 4.0}, "gap_eV": {"r²SCAN+rVV10": 1.71, "HSE06": 2.57}}}}, "lowest_free_path_found": {"search": "PET-MAD relaxed 10 paths, towards 1 reversed state. The one that was kept, by its r²SCAN+rVV10 top, began as the route by the layered hexagonal structure, taken by single columns. It has 23 high summits in PET-MAD, of which r²SCAN+rVV10 refined 1.", "barrier_meV_per_formula_unit": {"r²SCAN+rVV10": 98.5, "r²SCAN": 91.9, "PBEsol": 97.5, "LDA": 105.2, "HSE06": 90.5}, "r²SCAN+rVV10": {"barrier_eV_per_cell": 4.73, "barrier_over_the_lowest_uniform_one": 0.27, "columns_at_the_top": {"under a fifth of the way": 7, "on their way": 2, "over four fifths of the way": 15}}, "top": {"r²SCAN+rVV10": {"a_A": 3.162, "c_A": 5.093, "c_over_a": 1.611, "mean_u": 0.5428, "least_and_most_buckling_of_a_column_A": [-0.83, 0.84], "volume_per_cation_site_A3": 22.06, "by_element": {"Ga": {"coordination": 4.0, "bond_A": 1.96, "bader_charge_e": 1.66}, "B": {"coordination": 3.3, "bond_A": 1.576, "bader_charge_e": 2.22}, "N": {"coordination": 3.0, "bond_A": 1.808, "bader_charge_e": -1.75}}, "mean_stress_in_the_plane_GPa": 10.6}, "gap_eV": {"r²SCAN+rVV10": 1.58, "HSE06": 2.46}}}, "changes": {"from": "GaN with B on 16.7% of the cation sites, as a (0001) film at 0% biaxial strain", "the barrier to uniform reversal by the layered hexagonal structure, in meV per formula unit": {"r²SCAN+rVV10": -51.2, "r²SCAN": -40.0, "PBEsol": -49.4, "LDA": -57.0, "HSE06": -40.0, "methods_agree_on_the_sign": "yes"}, "the barrier on the lowest free path found, in meV per formula unit": {"r²SCAN+rVV10": -13.1, "r²SCAN": -12.3, "PBEsol": -10.8, "LDA": -12.0, "HSE06": -11.5, "methods_agree_on_the_sign": "yes"}, "the polarisation that reverses by the layered hexagonal structure, in μC/cm²": {"r²SCAN+rVV10": -7.5, "r²SCAN": -7.0, "PBEsol": -8.0, "LDA": -9.2, "methods_agree_on_the_sign": "yes"}}, "r²SCAN+rVV10_structure_at_the_top_by_the_layered_hexagonal_structure": {"cell_A": [[9.487, 0.0, 0.0], [0.0, 10.955, 0.0], [0.0, 0.0, 10.061]], "fractional_positions": {"Ga": "0.9845 0.0003 0.9820; 0.1619 0.2570 0.9727; 0.9927 0.1783 0.2257; 0.1658 0.4280 0.2148; 0.0144 0.9971 0.4541; 0.1784 0.2470 0.4648; 0.0049 0.1621 0.7122; 0.1880 0.4274 0.7226; 0.9922 0.5019 0.9498; 0.1671 0.7446 0.9667; 0.0028 0.6561 0.2268; 0.1657 0.9081 0.1965; 0.0106 0.4988 0.4893; 0.1861 0.7455 0.4709; 0.0124 0.6709 0.7124; 0.1760 0.9100 0.7384; 0.3461 0.9991 0.9681; 0.5107 0.2477 0.9983; 0.3288 0.1662 0.1972; 0.5015 0.4393 0.2210; 0.4782 0.2525 0.4419; 0.3370 0.1782 0.7416; 0.3406 0.5107 0.9819; 0.5102 0.7567 0.0097; 0.4870 0.9157 0.2355; 0.4855 0.7338 0.4291; 0.4851 0.9083 0.7020; 0.8235 0.2396 0.9463; 0.6715 0.1766 0.2429; 0.6489 0.0018 0.4673; 0.8331 0.2561 0.4891; 0.6440 0.1771 0.6950; 0.8251 0.4153 0.7167; 0.6627 0.5003 0.9472; 0.8242 0.7608 0.9435; 0.8205 0.9082 0.2440; 0.6459 0.4983 0.4939; 0.8302 0.7439 0.4933; 0.6428 0.6662 0.7165; 0.8264 0.9250 0.6934", "B": "0.3293 0.9942 0.4663; 0.4900 0.4305 0.7269; 0.3223 0.6696 0.2059; 0.3305 0.5004 0.4592; 0.3450 0.6632 0.7278; 0.6643 0.9987 0.9721; 0.8407 0.4185 0.2218; 0.7371 0.6271 0.2213", "N": "0.9935 0.9953 0.2252; 0.1699 0.2578 0.2332; 0.9987 0.1702 0.4529; 0.1969 0.4252 0.4723; 0.0044 0.9934 0.7145; 0.1663 0.2567 0.7084; 0.9967 0.1695 0.9890; 0.1664 0.4252 0.9691; 0.9766 0.4837 0.2261; 0.1824 0.7358 0.2246; 0.0051 0.6699 0.4613; 0.1956 0.9229 0.4700; 0.0070 0.5018 0.7167; 0.1985 0.7326 0.7165; 0.9907 0.6711 0.9821; 0.1575 0.9152 0.9687; 0.3285 0.9992 0.1799; 0.4966 0.2566 0.2249; 0.3326 0.1321 0.4708; 0.4685 0.4300 0.4323; 0.3375 0.0067 0.7599; 0.4881 0.2917 0.7189; 0.3335 0.1756 0.9718; 0.5076 0.4184 0.0115; 0.3249 0.5330 0.1970; 0.4641 0.7383 0.2243; 0.3319 0.6309 0.4693; 0.4624 0.9185 0.4604; 0.3611 0.5152 0.7416; 0.4659 0.7404 0.7162; 0.3409 0.6796 0.9735; 0.5334 0.9286 0.9808; 0.6583 0.0033 0.2634; 0.8287 0.2841 0.2211; 0.6569 0.1803 0.4717; 0.8289 0.4252 0.5123; 0.6500 0.0020 0.6808; 0.8290 0.2390 0.7181; 0.6635 0.1376 0.9698; 0.8275 0.4110 0.9312; 0.7089 0.5036 0.2268; 0.8135 0.7313 0.2223; 0.6546 0.6700 0.5021; 0.8353 0.9145 0.4668; 0.6312 0.4884 0.7176; 0.8332 0.7509 0.7183; 0.6619 0.6679 0.9413; 0.8026 0.9315 0.9747"}}, "run_times": ["one route's r²SCAN+rVV10 relaxations and elastic bands in our DFT code, with starts and steps from PET-MAD (96 atoms): 539 s on 8 vCPUs (AMD EPYC).", "a search for paths with PET-MAD, and its r²SCAN+rVV10 saddles in our DFT code, 2 runs (96 atoms): 2,355 to 4,316 s each on 16 vCPUs (Intel Xeon 6975P-C).", "r²SCAN+rVV10 single points in our DFT code, with a search for lower electronic states and Bader charges (96 atoms): 225 s on 16 vCPUs (Intel Xeon).", "the phases, bands and saddle relaxed again in r²SCAN, in our DFT code, with steps from PET-MAD (96 atoms): 948 s on 8 vCPUs (Intel Xeon).", "r²SCAN single points in our DFT code, with a search for lower electronic states (96 atoms): 58 s on 16 vCPUs (Intel Xeon 6975P-C).", "the phases, bands and saddle relaxed again in PBEsol, in our DFT code, with steps from PET-MAD (96 atoms): 365 s on 8 vCPUs (AMD EPYC).", "PBEsol single points in our DFT code, with a search for lower electronic states (96 atoms): 51 s on 16 vCPUs (Intel Xeon).", "the phases, bands and saddle relaxed again in LDA, in our DFT code, with steps from PET-MAD (96 atoms): 382 s on 8 vCPUs (AMD EPYC).", "LDA single points in our DFT code, with a search for lower electronic states (96 atoms): 101 s on 16 vCPUs (Intel Xeon Platinum 8259CL).", "HSE06 single points in our DFT code, with a search for lower electronic states (96 atoms): 27 s on one H100.", "r²SCAN+rVV10 single points in our DFT code, with a search for lower electronic states and Berry phases (96 atoms): 112 s on 16 vCPUs (Intel Xeon 6975P-C).", "r²SCAN single points in our DFT code, with a search for lower electronic states and Berry phases (96 atoms): 158 s on 16 vCPUs (Intel Xeon 6975P-C).", "PBEsol single points in our DFT code, with a search for lower electronic states and Berry phases (96 atoms): 91 s on 16 vCPUs (Intel Xeon 6975P-C).", "LDA single points in our DFT code, with a search for lower electronic states and Berry phases (96 atoms): 142 s on 16 vCPUs (Intel Xeon Platinum 8375C)."]}